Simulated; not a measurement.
{"what": "Modifying a surface, as before an etch: H replaced by Br, on Ge(111), with one H on each top Ge atom", "coverage": "6 exchanges in the cell, which is 4.8 per nm², or 2/3 for each (1×1) cell of the unreconstructed face", "series": "The coverage changes, through 1, 3, 6 and 9 in the cell.", "method": "Plane-wave PAW DFT in our DFT code, with a smooth cutoff centred on 570 eV, a Γ-centred 3×3 mesh, a dipole correction, and Gaussian smearing of 0.02 eV, extrapolated to zero. Slabs and gases were relaxed in r²SCAN+rVV10. RPBE, rev-vdW-DF2 and HSE06 are single points on the r²SCAN+rVV10 structures and lattice, and of those only rev-vdW-DF2 has dispersion. The cell keeps the untreated lattice, so a modified layer can be strained. Energies have no zero-point, thermal or spin–orbit terms, and none is a barrier. Each slab's energy had a search for lower electronic states, spin-polarised ones included (a lighter one in HSE06). Each gas is the lowest of a few shapes, in each functional's own lowest spin, which needn't be the measured ground state.", "starting_surface": "Ge₅₄H₁₈, over 124.7 Å². The slab was cut from the bulk crystal, with 3 bilayers and an H-capped back. The lowest bilayer and its H are held.", "search": "Basin hopping with short anneals, on the learned potentials PET-MAD-XS and PET-MAD-S (1.6), which have no spin, tried 9,528 structures, with the added atoms on the surface, in its bonds and beneath it. The lowest structures on like materials, at a lower coverage (repeated at other sites) and with other added elements were also tried here, first on a learned potential. The surface's own atoms could move, but none was added or lost beyond the exchange, which fixes only the net composition. A structure didn't count if a molecule had come off (but for a hydride that hydrogen bonds hold), if two like added atoms had bonded, if one lay among the held atoms, or if it stood over 6 Å above the starting top. DFT calculated 16 of them and relaxed 6, with PET-MAD-S choosing the optimiser's steps. The lowest in this cell needn't be the real surface's form, nor one that it can reach.", "known_errors": "This kind's check against measurements passed for structures, and missed for energies and levels. In r²SCAN+rVV10, 25 bond lengths of adatoms on metals, Si and Ge were off by a mean 1.3% (0.03 Å), and the commonest site was right in all 30 layers, though for I on Ni(100) the lowest structure was a rebuilt one, and not the measured overlayer. It overbound H, O, Cl and I on metals by a mean 12% of the bond to the free atom (0.41 eV in 14 cases, against a mark of 8%), and by 28% in the four with a halogen. On those 14, rev-vdW-DF2 erred by 12% and RPBE by 5%. They take the lowest calculated coverage, which can be below the measured one. In r²SCAN+rVV10, eight changes of a work function, ionisation energy or electron affinity were off by a mean 38% (0.51 eV, against a mark of 25%), and 11 of 12 measured signs were right. The largest error was 87% (2.6 eV), for O on diamond, where the search found a rebuilt layer that the real surface needn't have. No binding energy was checked on a semiconductor. Against nine measured enthalpies of reactions among main-group gases, the bare electronic energies were off by a mean 2% (0.16 eV) in r²SCAN+rVV10, 8% in RPBE, 5% in rev-vdW-DF2 and 2% in HSE06. Against four of tungsten's fluorides, which also lack spin–orbit coupling, r²SCAN+rVV10 overbound by a mean 7% (0.9 eV). Removal energies haven't been checked against measurements, and aren't etch rates. They can jump by several eV between coverages, with how well the hole heals. Of about 1,600 whose remaining atoms another calculation also reached, a fifth were over 10% lower with the rest in its lowest known form. RPBE's removal energies can be far below the others'. In one test each on Si, TiN and HfO₂, relaxing the slabs in RPBE at its own volume raised them by 1, 5 and 19% (up to 0.65 eV), which closed under a fifth of that difference. A second search, twice as hard and from another seed, ended over 0.05 eV a cell above or below the first in 3 of 78 plain overlayers, and in 33 of 76 rebuilt layers. Those 33 differed by a median 3% of the mean reaction energy (0.04 eV), and four by over 10%. On the same structures and one k-point, VASP differed from our DFT code by a mean 0.7% in both 173 reaction energies (0.01 eV) and 100 removal energies (0.03 eV).", "lowest_structure_in_r²SCAN+rVV10": "The added atoms lie on the surface, and break none of its back bonds.", "reaction_energies_eV (negative is downhill)": [{"reaction": "H(surface) + HBr(g) → Br(surface) + H₂(g)", "mean_from_the_starting_surface": {"r²SCAN+rVV10": -0.86, "RPBE": -0.59, "rev-vdW-DF2": -0.88, "HSE06": -0.61}, "methods_on_its_sign": "they agree", "mean_from_3_to_6_in_the_cell": {"r²SCAN+rVV10": -0.79, "RPBE": -0.48, "rev-vdW-DF2": -0.8, "HSE06": -0.53}}, {"reaction": "H(surface) + 1/2 Br₂(g) → Br(surface) + 1/2 H₂(g)", "mean_from_the_starting_surface": {"r²SCAN+rVV10": -1.38, "RPBE": -1.07, "rev-vdW-DF2": -1.32, "HSE06": -1.16}, "methods_on_its_sign": "they agree"}], "taking_off_an_atom": {"about": "The energy to take one atom of the surface into the gas, alone or with ligands from within 5 Å. PET-MAD-S ranked up to 12 unlike atoms that have enough within that reach, mostly with only their own and the nearest others, and DFT relaxed what the easiest of those left behind. That had no further search, so each value is an upper bound on its reaction's energy in this cell. A lone atom was taken from a modified site. Bonds and moves are net changes, since a like atom can drop into the hole. Only these products were tried.", "from_this_surface": [{"leaves_as": "GeBr(g)", "its_unpaired_electrons_in_r²SCAN+rVV10": 1, "energy_eV": {"r²SCAN+rVV10": 4.91, "RPBE": 3.13, "rev-vdW-DF2": 3.98, "HSE06": 4.59}, "methods_on_the_sign": "they agree", "bonds_cut": {"Ge–Ge": 3}, "its_ligands": "It had 1 of its 1 ligand already.", "atoms_tried": 3, "largest_move_of_the_rest_Å": 0.23, "doubts": ["Some of these results are doubtful; see the notes after them."], "notes_on_the_results": {"doubts": ["It has little or no gap in r²SCAN+rVV10, and the mesh was chosen for a slab with one."]}}, {"leaves_as": "GeBr₂(g)", "its_unpaired_electrons_in_r²SCAN+rVV10": 0, "energy_eV": {"r²SCAN+rVV10": 4.23, "RPBE": 2.04, "rev-vdW-DF2": 3.05, "HSE06": 3.77}, "methods_on_the_sign": "they agree", "bonds_cut": {"Ge–Ge": 3, "Ge–Br": 1}, "its_ligands": "It had 1 of its 2 ligands, and took 1 from other atoms.", "atoms_tried": 3, "largest_move_of_the_rest_Å": 0.53, "doubts": ["Some of these results are doubtful; see the notes after them."], "notes_on_the_results": {"doubts": ["It has little or no gap in r²SCAN+rVV10, and the mesh was chosen for a slab with one."]}}, {"leaves_as": "GeBr₄(g)", "its_unpaired_electrons_in_r²SCAN+rVV10": 0, "energy_eV": {"r²SCAN+rVV10": 5.76, "RPBE": 3.17, "rev-vdW-DF2": 4.62, "HSE06": 4.94}, "methods_on_the_sign": "they agree", "bonds_cut": {"Ge–Ge": 3, "Ge–Br": 3}, "its_ligands": "It had 1 of its 4 ligands, and took 3 from other atoms.", "atoms_tried": 2, "largest_move_of_the_rest_Å": 0.65}], "from_the_starting_surface": [{"leaves_as": "GeH(g)", "its_unpaired_electrons_in_r²SCAN+rVV10": 1, "energy_eV": {"r²SCAN+rVV10": 5.63, "RPBE": 4.2, "rev-vdW-DF2": 4.74, "HSE06": 5.51}, "methods_on_the_sign": "they agree", "bonds_cut": {"Ge–Ge": 3}, "its_ligands": "It had 1 of its 1 ligand already.", "atoms_tried": 2, "largest_move_of_the_rest_Å": 0.19, "doubts": ["Some of these results are doubtful; see the notes after them."], "notes_on_the_results": {"doubts": ["It has little or no gap in r²SCAN+rVV10, and the mesh was chosen for a slab with one."]}}]}, "the_modified_layer": {"about": "All in r²SCAN+rVV10, as means over each group. For the surface's own atoms, two numbers are the values before and after the modification. Bonds are judged by distance. A back bond joins two of the starting surface's atoms, other than H and terminal groups, and counts as broken once it's 25% longer or another atom has gone into it. ICOHP (more negative for a stronger covalent bond, and not a bond energy) and the bond order ICOBI come from our DFT code's own, still provisional projection, and compare only between bonds of the same elements. Bader's charges are left out where their basins are in doubt. Löwdin's depend on the projection, and show only trends.", "added_atoms": [{"atoms": "6 Br, bonded to 1 Ge", "height_over_those_Å": 2.32, "Bader_charge_e": -0.44, "Löwdin_charge_e": -0.17, "Br–Ge": {"length_Å": 2.324, "ICOHP_eV": -5.65, "ICOBI": 0.91}}], "lowest_and_highest_added_atom_over_the_starting_top_Å": [0.76, 0.76], "mean_distance_to_the_nearest_like_added_atom_Å": {"Br": 4.0}, "the_surface's_atoms": [{"atoms": "6 Ge, bonded to 1 Br of the added atoms", "rise_Å": -0.02, "Bader_charge_e": [0.31, 0.4], "change_of_Löwdin_charge_e": 0.15, "back_bonds_an_atom": {"before": 3.0, "kept": 3.0}, "kept_back_bonds": {"to": "Ge", "length_Å": [2.438, 2.44], "ICOHP_eV": [-5.29, -5.26], "ICOBI": [0.904, 0.867]}}], "broken_back_bonds_in_the_cell": 0}, "levels_eV": {"about": "The edges are the highest filled and lowest empty levels on the mesh, from the vacuum over the top face. The whole slab's are often states of its untreated back, so the upper half's take only levels with a third or more of their weight above about the starting slab's middle, and can jump by 1 eV or more as a level crosses that share. They are a thin slab's, which may be surface states, and aren't the bulk's ionisation energy or electron affinity.", "edges": {"r²SCAN+rVV10": {"before": {"whole_slab": [-4.54, -3.73], "upper_half": [-4.54, -3.73]}, "after": {"whole_slab": [-5.61, -4.84], "upper_half": [-5.61, -4.84]}}, "HSE06": {"before": {"whole_slab": [-4.7, -3.52], "upper_half": [-4.7, -3.52]}, "after": {"whole_slab": [-5.82, -4.68], "upper_half": [-5.82, -4.68]}}}, "rise_of_the_vacuum_level_over_the_held_atoms'_potential": {"r²SCAN+rVV10": 1.13, "RPBE": 1.03, "rev-vdW-DF2": 1.03, "HSE06": 1.17}}, "other_structures": {"others_that_r²SCAN+rVV10_relaxed_to_within_0.01_to_0.2_eV_a_cell": 2, "some_with_other_sites_or_bonds (which needn't be the next lowest)": [{"r²SCAN+rVV10_energy_above_this_one_eV_a_cell": 0.42, "added_atoms": "6 Br bonded to 1 Ge. Broken bonds of the surface's own: 9. New ones: 9."}]}, "structure": {"about": "Relaxed in r²SCAN+rVV10, in Cartesian Å, and without its 45 deepest atoms.", "cell": [[12.0, 0.0, 0.0], [-6.0, 10.392, 0.0], [0.0, 0.0, 30.0]], "added": ["Br 2.00 3.46 13.13", "Br 8.00 6.93 13.13", "Br 2.00 10.39 13.13", "Br -2.00 3.46 13.13", "Br 4.00 6.93 13.13", "Br 4.00 0.00 13.13"], "others": ["H 0.00 6.93 12.44", "H 6.00 3.46 12.44", "H -6.00 10.39 12.44", "Ge 6.00 3.46 10.91", "Ge 0.00 6.93 10.91", "Ge -6.00 10.39 10.91", "Ge 4.00 6.93 10.81", "Ge -4.00 6.93 10.81", "Ge -2.00 3.46 10.81", "Ge -2.00 10.39 10.81", "Ge 2.00 3.46 10.81", "Ge 2.00 10.39 10.81", "Ge 4.02 4.60 10.06", "Ge 10.02 1.14 10.06", "Ge -1.98 8.07 10.06", "Ge 0.00 4.65 10.06", "Ge 1.98 8.07 10.06", "Ge 6.00 1.18 10.06", "Ge 6.00 8.11 10.06", "Ge 7.98 4.60 10.06", "Ge 1.98 1.14 10.06"]}, "run_times": ["r²SCAN+rVV10 relaxation of the starting surface in our DFT code, with other functionals' single points (72 atoms): 608 s on 16 vCPUs (AMD EPYC).", "r²SCAN+rVV10 relaxations of a gas in our DFT code, with other functionals' single points, 7 runs (2 to 5 atoms): 29 to 864 s each on 8 vCPUs (AMD EPYC, Intel Xeon).", "relaxations with the treatment undone, on the learned potential PET-MAD-S (1.6): 41 s on 16 vCPUs (AMD EPYC 9755).", "r²SCAN+rVV10 relaxations of the surfaces that products leave behind, in our DFT code, with other functionals' single points, 2 runs (70 atoms): 3,005 to 21,879 s each on 16 vCPUs (AMD EPYC, Intel Xeon).", "HSE06 single points in our DFT code, from r²SCAN+rVV10's states (70 atoms): 98 s on one H200.", "a look for atoms to remove, on the learned potential PET-MAD-S (1.6), 2 runs: 20 to 23 s each on 16 vCPUs (AMD EPYC 9755, Intel Xeon).", "basin hopping on the learned potentials PET-MAD-XS and PET-MAD-S (1.6), 2 runs (72 atoms): 717 to 724 s each on 16 vCPUs (AMD EPYC, Intel Xeon).", "r²SCAN+rVV10 relaxations of a coverage's candidates in our DFT code, with other functionals' single points (72 atoms): 3,298 s on 16 vCPUs (Intel Xeon 6975P-C).", "relaxations with a learned potential, and not DFT, 2 runs (72 atoms): 1 s each on one shared H100.", "HSE06 single points in our DFT code, from r²SCAN+rVV10's states (70 atoms): 185 s on one H100."]}